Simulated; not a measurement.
{"formula": "EuF2", "space_group": "Fm-3m", "property": "the electronic and static permittivities, Born charges and optical vibrations at Γ", "method": {"name": "the dielectric response, starting from the crystal as relaxed in RPBE", "program": "our DFT code", "as_run": ["Our DFT code calculated the response to a field and the vibrations at Γ by perturbation theory in RPBE, for the relaxed crystal, in its magnetic order."], "in_general": "Perturbation theory gives the electronic permittivity and, except in most magnets, the Born charges. Where it can't take the ground state's functional, another stands in. Harmonic vibrations give the ions' part. Against measurements, r²SCAN's electronic permittivity was typically 5% off (HSE06's 2%), at worst 31% high or 66% low, and the top frequency 3%. Across 120 crystals, r²SCAN's static permittivity was typically 4% off below 20, and 21% above. Our DFT code gives the electrons' response and force constants. A repeat uses VASP. Our own scripts take slopes where runs give only forces or Berry phases, impose symmetry and sum rules, find the modes, and apply Gonze and Lee's formulas.", "caveats": ["In our tests r²SCAN's ε∞ was 7% above measurement in GaAs, but 29% in Cu₂O, whose band edge has d states.", "The ground state's runs didn't search the filling of the open d or f shell, so a state of lower energy, perhaps with a gap, may have been missed."]}, "notes": ["Our DFT code calculated the response to a field and the vibrations at Γ by perturbation theory in RPBE, for the relaxed crystal, in its magnetic order."], "caution": "Some of these results are doubtful; see the notes after them.", "structure": {"cell": {"a": 5.996}, "sites": [["Eu", "4a", 0, 0, 0], ["F", "8c", 0.25, 0.25, 0.25]], "relaxed_in": "RPBE", "starting_structure": "a measured one from the Crystallography Open Database"}, "values": {"electronic_permittivity": null, "static_permittivity": null, "refractive_index": null, "birefringence": null, "lowest_optical_vibration_at_Γ_in_cm⁻¹": null, "highest_vibration_at_Γ_without_the_longitudinal_shift_in_cm⁻¹": null, "highest_vibration_at_Γ_with_the_longitudinal_shift_in_cm⁻¹": null}, "notes_on_the_results": {"notes": ["This tool's values are printed only as calculated, and are too unsure to count as results. In RPBE the gap is only 0.06 eV, which is under the limit that we set for relying on the response to a field.", "Electronic permittivity ε∞, with the ions held: 2.79. Well below the gap and above the vibrations, the mean gives a refractive index of 1.670. In RPBE, whose gaps are usually too narrow, the least direct gap is only 0.14 eV, so the index and the figures that follow from it may be too large. In our tests r²SCAN's ε∞ was 7% above measurement in GaAs, but 29% in Cu₂O, whose band edge has d states.", "Born charges in e, as means over directions: Eu +2.55, F −1.28.", "Static permittivity, with the ions free and the cell held: 13.2. The ions' part comes from the vibration at 137 cm⁻¹, whose kinetic energy is 80% F and 20% Eu.", "Optical vibrations at Γ, without the longitudinal shift, in cm⁻¹: 137* (×3), 250 (×3). Those marked * are infrared-active. The lowest one's kinetic energy is 80% F and 20% Eu, and the highest one's 100% F. With the field that a long polar wave brings, the highest frequency in any direction is 298 cm⁻¹, and that vibration's kinetic energy is 80% F and 20% Eu."], "on_the_method": {"caveats": ["This tool's values are printed only as calculated, and are too unsure to count as results.", "In RPBE, whose gaps are usually too narrow, the least direct gap is only 0.14 eV, so the index and the figures that follow from it may be too large."]}}, "run_times": {"this_calculation": ["Our DFT code, RPBE DFPT Γ-point phonons, permittivity and Born charges with their ground state (3 atoms, 9×9×9 k-mesh, 10×10×10 k-mesh for the field's response in a reduced basis, spin-polarised): 61 s on 4 vCPUs (Intel Xeon)."]}}